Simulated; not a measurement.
{"formula": "PdCl2", "space_group": "P2_1/c", "property": "orbital make-up of the electronic states", "method": {"name": "r²SCAN+rVV10, with Löwdin's projections of the states", "program": "our DFT code", "known_error": "In our tests on 61 crystals, our DFT code and VASP agreed within 0.05 eV on a centre and 1 point on a share nine times in ten, but another choice of orbitals often changes a share by 10 to 60% of itself, and typically moves a centre by 0.1 eV, or by 0.3 for an early metal's d and 0.7 for a metal's p."}, "notes": ["Our DFT code projects the states on free atoms' orbitals, made orthogonal by Löwdin's method, and our own script averages over energy, so counts and shares are approximate.", "A shell's centre is the mean energy of the middle 80% of its filled states, over all its element's atoms, and its marks are the means around their 10% and 90% points. Its count includes its share of the bonds, so a formally empty shell has one too.", "Energies are from the valence-band top, and states are counted down to −12 eV, or −17 for Cl 3p. A shell may have gaps between its marks, so its centre is a mean and needn't be a level. Weight in a distant band can pull a mark far out, and the centre too.", "The shares of the highest filled and the lowest empty state are means over any states that are degenerate with them. Those within 0.3 eV can differ, since a flatter band nearby can outweigh that state.", "The rest of the states lies in shells that aren't named, such as most elements' outer s, or in no orbital, as between the atoms. Most metals' empty p shells aren't projected on, so their neighbours' counts and shares take in part of that weight."], "caution": "The crystal's structure or ground state is in some doubt; see the notes after the results.", "structure": {"cell": {"a": 5.518, "b": 3.83, "c": 6.456, "beta": 107.63}, "sites": [["Pd", "2a", 0, 0, 0], ["Cl", "4e", 0.2575, 0.243, 0.8145]], "relaxed_in": "r²SCAN+rVV10", "starting_structure": "a calculated one from the Materials Project"}, "values": {"filled_shells": {"Pd 4d": {"electrons_per_atom": 8.8, "centre_eV": -2.02, "lower_mark_eV": -5.1, "upper_mark_eV": -0.5}, "Cl 3p": {"electrons_per_atom": 5.3, "centre_eV": -3.39, "lower_mark_eV": -5.5, "upper_mark_eV": -0.9}}, "shares_within_0.3_eV_of_the_valence_band_top_percent": {"Pd 4d": 55, "Cl 3p": 43, "the rest": 2}, "shares_within_0.3_eV_of_the_conduction_band_bottom_percent": {"Pd 4d": 52, "Cl 3p": 40, "the rest": 8}, "shares_of_the_highest_filled_state_percent": {"Pd 4d": 50, "Cl 3p": 48, "the rest": 2}, "shares_of_the_lowest_empty_state_percent": {"Pd 4d": 55, "Cl 3p": 37, "the rest": 8}}, "ground_state": {"method": "r²SCAN+rVV10", "program": "our DFT code", "energy_above_hull_meV_per_atom": 0, "magnetic_order": "none"}, "notes_on_the_results": {"notes": ["The remaining notes are on the crystal's structure and ground state.", "In our tests on compounds of Rh, Ir, Pd, Pt or Au with oxygen or a halogen, so narrow a gap in r²SCAN+rVV10 was typically 45 to 65% narrower than HSE06's, which may itself be too wide."]}, "run_times": {"this_property": ["Our DFT code, r²SCAN+rVV10 single point with density of states (6 atoms, 240 k-points, 1,485-point k-mesh for the density of states): 11 s on 16 vCPUs (AMD EPYC)."]}}